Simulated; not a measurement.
{"material": "amorphous Co₅₅Fe₃₅B₁₀", "nominal_atomic_percent": {"B": 10.0, "Co": 55.0, "Fe": 35.0}, "how_its_cells_were_made": "The learned potential PET-OMat-S 1.0 cooled 4 melts of about 100 atoms (starting temperature 2600 to 3000 K) at 71 to 83 K/ps, with its pressure corrected to DFT's, to 45% of their starting temperature, and then to 300 K in a few ps. VASP, in r²SCAN at one k-point, with collinear spin from a ferromagnetic start, then relaxed each glass's atoms and volume at 0 K. So fast a quench leaves more disorder than a real glass has, and the composition may really crystallise or unmix.", "cell": "Number 3 of 4. One cell's values scatter about the glass's.", "atoms_in_the_cell": {"B": 10, "Co": 54, "Fe": 34}, "structure": {"method": "A learned potential's quench, relaxed in r²SCAN by VASP.", "cubic_cell_side_angstrom": 10.19, "positions_angstrom": {"B": [[4.39, 7.77, 2.31], [0.38, 3.16, 8.91], [2.72, 0.19, 1.8], [4.57, 5.71, 9.88], [0.98, 3.2, 5.95], [7.7, 9.15, 3.25], [9.67, 6.08, 8.64], [9.06, 3.85, 1.34], [0.25, 8.32, 1.51], [1.65, 5.0, 3.39]], "Co": [[0.71, 1.74, 7.26], [1.89, 4.99, 5.69], [9.61, 2.41, 2.75], [4.63, 9.68, 1.51], [5.63, 9.53, 3.64], [7.7, 5.65, 4.27], [3.13, 5.97, 8.39], [7.29, 8.44, 7.22], [7.7, 6.48, 8.55], [5.7, 1.71, 2.27], [6.48, 6.27, 0.15], [7.69, 4.35, 7.13], [10.1, 4.38, 7.4], [3.52, 1.47, 3.31], [6.46, 6.29, 6.35], [4.07, 6.07, 6.15], [3.78, 1.8, 0.91], [5.38, 1.99, 4.6], [5.84, 0.94, 10.04], [1.36, 3.15, 3.87], [9.67, 4.89, 2.96], [5.24, 1.66, 6.82], [9.68, 1.75, 5.12], [4.81, 5.84, 1.77], [7.06, 0.51, 8.01], [9.99, 8.26, 6.06], [5.65, 4.87, 8.32], [1.03, 5.1, 9.42], [6.58, 2.75, 8.53], [9.28, 6.05, 0.65], [4.25, 2.21, 8.86], [5.6, 3.96, 2.96], [9.05, 0.11, 6.87], [8.84, 2.24, 8.16], [7.41, 7.92, 4.82], [2.39, 7.79, 5.48], [5.03, 8.2, 5.81], [9.34, 8.18, 8.43], [7.08, 10.02, 1.51], [2.76, 6.03, 0.74], [1.56, 1.88, 1.68], [5.98, 4.19, 5.46], [4.3, 7.76, 0.0], [3.23, 9.96, 9.74], [2.44, 8.35, 1.53], [2.68, 2.16, 5.6], [8.68, 8.28, 0.49], [9.83, 2.18, 0.29], [4.96, 9.62, 7.9], [2.91, 0.87, 7.58], [1.83, 1.83, 9.5], [9.25, 9.7, 4.44], [2.12, 3.54, 7.79], [0.96, 4.1, 1.32]], "Fe": [[9.49, 4.15, 5.17], [1.11, 6.63, 7.3], [8.93, 7.45, 2.88], [7.41, 5.1, 1.89], [8.84, 6.32, 6.49], [3.23, 3.99, 9.84], [3.27, 9.12, 3.61], [0.91, 9.78, 8.32], [6.54, 7.71, 2.09], [7.66, 3.32, 3.79], [0.97, 6.46, 2.05], [2.95, 8.37, 7.73], [6.6, 10.1, 5.7], [1.29, 0.72, 3.67], [1.37, 9.98, 5.87], [7.52, 2.21, 6.07], [4.15, 3.75, 6.85], [0.96, 10.03, 0.56], [5.26, 7.21, 8.14], [5.4, 6.42, 4.01], [1.16, 7.55, 9.72], [3.95, 0.06, 5.59], [0.34, 6.38, 4.61], [8.7, 0.26, 9.63], [7.6, 1.02, 3.63], [3.7, 4.18, 4.39], [9.36, 0.08, 2.09], [2.96, 6.57, 3.47], [5.58, 3.69, 0.41], [7.62, 2.26, 1.06], [0.9, 8.51, 3.57], [8.41, 4.25, 9.52], [3.22, 3.91, 2.1], [6.53, 8.8, 9.69]]}}, "density": {"method": "The volume that VASP's r²SCAN gave after the learned potential's quench.", "known_error": "Against 31 measured amorphous metals it was 3% high on average, and its root-mean-square error in a change was 9%.", "g_per_cm3": 8.14}}